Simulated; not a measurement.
{"formula": "Y2NiGa8", "space_group": "P4/mmm", "property": "plasma frequency and Fermi velocity", "method": {"name": "r²SCAN", "program": "The DFT code and BoltzTraP2 26.3.1", "known_error": "In our tests on 28 metals, its plasma frequencies missed the measured ones by 13% in the median and were mostly too high, most of all in the magnets Fe and FeSn, at 1.7 and 2.6 times the measured."}, "notes": ["BoltzTraP2 interpolated the bands from 12288 irreducible k-points. The sums over the Fermi surface are at 300 K, without spin–orbit coupling. The plasma frequency is Drude's, unscreened. All electrons are taken to have one mean free path λ, which isn't calculated. Correlations that make electrons heavier are left out."], "values": {"plasma_frequency_eV": 5.32, "rms_fermi_velocity_1e5_m_per_s": 7.51, "resistivity_times_mean_free_path_1e-16_ohm_m2": 13.9, "lowest_plasma_frequency_eV": 3.83, "highest_plasma_frequency_eV": 5.93, "resistivity_times_mean_free_path_along_best_axis_1e-16_ohm_m2": 11.5, "resistivity_times_mean_free_path_along_worst_axis_1e-16_ohm_m2": 24.3}, "structure": {"cell": {"a": 4.228, "c": 10.987}, "sites": [["Y", "2g", 0, 0, 0.3075], ["Ni", "1a", 0, 0, 0], ["Ga", "2e", 0, 0.5, 0.5], ["Ga", "2h", 0.5, 0.5, 0.2992], ["Ga", "4i", 0, 0.5, 0.1174]], "relaxed_in": "r²SCAN", "starting_structure": "a calculated one from the Alexandria database"}, "ground_state": {"method": "r²SCAN", "program": "dft", "energy_above_hull_meV_per_atom": 35, "magnetic_order": "none"}, "notes_on_the_results": {"notes": ["The plasma frequency is 5.93 eV in the ab plane and 3.83 along c, with a root mean square of 5.32. On their own k-mesh, these sums have 0.34 states per eV and atom at the Fermi level.", "The resistivity times λ is 11.5 × 10⁻¹⁶ Ω m² in the ab plane and 24.3 along c, with a harmonic mean of 13.9."]}, "run_times": {"this_property": ["r²SCAN single point with band energies (11 atoms, 256 k-points, bands at 50 k-points): 18 s on 4 vCPUs (AMD EPYC).", "r²SCAN single point with band energies, 20 runs (11 atoms, 256 k-points): from 5 s (bands at 112 k-points) to 46 s (bands at 1,756 k-points) on 16 vCPUs (AMD EPYC), summing to 9.7 min.", "BoltzTraP2, band interpolation and Boltzmann transport, 5 runs (11 atoms, 6 bands): from 5 s (50 irreducible k-points) to 26 s (1,734 irreducible k-points) on 4 vCPUs (AMD EPYC), summing to 54 s.", "BoltzTraP2, band interpolation and Boltzmann transport, 2 runs (11 atoms, 6 bands): 98 s (4,554 irreducible k-points) and 13 min (12,288 irreducible k-points) on 32 vCPUs (AMD EPYC).", "Together these used 10 vCPU-hours."]}}